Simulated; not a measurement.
{"formula": "VCrC", "space_group": "P3m1", "property": "optical response and colour of a metal", "method": {"name": "r²SCAN", "program": "dft", "known_error": "In our tests on 21 metals, its reflectance near 633 nm missed the measured one by 4 percentage points in the median, but by 19 to 28 in copper, TiN and AuAl₂, and in an earlier test by 38 in VN."}, "notes": ["The spectrum is that of independent particles, without local fields or spin–orbit coupling. The free electrons' damping isn't calculated, but taken as 0.1 eV. The transitions between bands are smeared by 0.1 eV, and their lifetimes, which would smooth peaks and dips, are left out.", "A reflectance is a flat surface's at normal incidence, and the colour is that of its mirror reflection in daylight. They and ε are means over polarisations. The film is free-standing and has that mean ε, and the sunlight is AM1.5G. The sphere is far smaller than the wavelength, and a value for a range is a mean over photon energy.", "These are the figures of the magnetic order that is given, and can change much with that order. The plasma energy and colour can be far off if the moments are false. Its magnetic order, with its orbitals, has less symmetry than the structure, and so adds to any difference between polarisations. Domains, or warmth, would average that part out.", "The lowest plasmon is taken as the first energy at which ε₁ rises through zero with an ε₂ under 2, or under 5 if that zero is sharp. The strongest peak of energy loss can lie far higher. Over 8 eV ε₁ often grazes zero, so the plasmon can be many eV wide, and another zero could have counted. Its energy hasn't been tested against measurement.", "The remaining notes are on the crystal's structure and ground state.", "r²SCAN puts the magnetic metals Cr, Fe and Co too low in energy beside many of their compounds, so one that has been made can seem unstable, most of all where that element is among its competing phases.", "r²SCAN can give a metal moments that are too large, or that the real one lacks, and can choose the wrong order."], "caution": "The crystal's structure or ground state is in some doubt; see the notes after the results.", "structure": {"cell": {"a": 2.857, "c": 4.352}, "sites": [["V", "1a", 0, 0, 0], ["Cr", "1b", "1/3", "2/3", 0.4933], ["C", "1c", "2/3", "1/3", 0.7383]], "relaxed_in": "r²SCAN", "starting_structure": "a calculated one from the Alexandria database"}, "values": {"unscreened_plasma_energy_of_free_electrons_eV": 3.78, "polarisation_of_plasmon_and_onset": "along c", "lowest_plasmon_eV": 12.31, "interband_onset_eV": null, "reflectance_percent": {"450 nm": 57, "550 nm": 60, "633 nm": 59, "650 nm": 59}, "permittivity_at_633_nm": {"ε1": 3.9, "ε2": 32}, "interband_ε2": {"0.5 eV": 50, "0.75 eV": 40, "1 eV": 44, "1.25 eV": 41, "1.5 eV": 35, "2 eV": 32, "3 eV": 20, "5 eV": 8.6}, "colour_CIELAB": {"L*": 81, "a*": -1, "b*": 2, "C*": 2}, "sunlight_absorbed_by_an_opaque_piece_percent": 40, "daylight_through_a_10_nm_film_percent": 14, "width_of_hyperbolic_range_eV": null, "absorption_of_a_small_sphere_in_water_um2_per_um3": {"400 to 700 nm": 10, "700 to 1350 nm": 3.6}, "mean_interband_ε2_from_800_to_2500_nm": 41}, "ground_state": {"method": "r²SCAN", "program": "dft", "energy_above_hull_meV_per_atom": 155, "magnetic_order": "antiferromagnetic"}, "notes_on_the_results": {"notes": ["The free electrons' plasma energy is 3.78 eV (3.5 across c and 4.3 along c). The plasmon is given for light polarised along c, where the crystal conducts best. That polarisation's ε₁ first rises through zero at 1.22 eV, but with an ε₂ of 33 that is too damped to count as a plasmon. The lowest zero that is sharp, or has little loss, is the plasmon at 12.31 eV.", "For light polarised along c, the ε₂ of the transitions between bands is already over 1 at 0.3 eV, the lowest energy that is looked at, so no onset is given. A clear window, in which it stays under 1 just above the plasmon, is looked for only where the plasmon lies under 5 eV.", "At 633 nm, depending on the polarisation, it reflects 61% across c and 54% along c, a contrast of 8 points by the unrounded values.", "The absorption of a small sphere of it in water has no strong, clear peak between 0.5 and 5 eV, but rises to 61 μm² per μm³ by 5 eV. The sphere's plasmon needs ε₁ near −3.5 and a small ε₂.", "From 2.03 eV to 3.94 eV, ε₁ is negative for one polarisation and positive for another, and that is the widest of several such stretches. But to count as hyperbolic it has to be larger in size than ε₂ in both, and no such range is 0.05 eV wide. Within that stretch it comes nearest at 3.60 eV, where ε is −3.3 + 14i across c and 1.9 + 17i along c.", "The order of its spins splits polarisations that the structure makes alike, so its contrast between polarisations and any hyperbolic range may owe something to that order, and aren't given as values.", "The remaining notes are on the crystal's structure and ground state.", "Another structure of this formula, one from the Materials Project in space group P2_12_12, lies 26 meV per atom below the crystal.", "In its magnetic order, a distortion strains the crystal by up to 0.3%, which is averaged out in the structure that is given."]}, "run_times": {"this_property": ["r²SCAN single point with independent-particle optics (6 atoms, 4,500 k-points, 76 bands, k·p interpolation between the k-points, spin-polarised): 3.4 min on 16 vCPUs (AMD EPYC)."]}}